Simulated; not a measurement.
{"formula": "HfTi4Fe5", "space_group": "P4/mmm", "property": "magnetic ground state among collinear orders", "method": {"name": "r²SCAN", "program": "dft", "known_error": "On metals of V to Ni other than oxides and halides in our tests, it told rightly whether a magnet has a net moment or is an antiferromagnet in 82 of 96, made strong magnets' net moments 14% too large on average, and gave moments to 13 of 22 that have no magnetic order. Its competing phases and elements may have used any of our builds. Put on one zero, their energies agreed within 0.13 meV per atom in nine of ten, but about one magnetic run in fifty ended in another state."}, "notes": ["The values leave out spin–orbit coupling.", "r²SCAN puts the magnetic metals Cr, Fe and Co too low in energy beside many of their compounds, so one that has been made can seem unstable, most of all where that element is among its competing phases."], "values": {"magnetic_order": "none", "kind_of_order_is_decided_in_this_method": true, "net_moment_μB_per_formula_unit": 0.0}, "structure": {"cell": {"a": 2.977, "c": 14.894}, "sites": [["Hf", "1a", 0, 0, 0], ["Ti", "2g", 0, 0, 0.2057], ["Ti", "2g", 0, 0, 0.402], ["Fe", "1d", 0.5, 0.5, 0.5], ["Fe", "2h", 0.5, 0.5, 0.1092], ["Fe", "2h", 0.5, 0.5, 0.3042]], "relaxed_in": "r²SCAN", "starting_structure": "a calculated one from the Alexandria database"}, "ground_state": {"method": "r²SCAN", "program": "dft", "energy_above_hull_meV_per_atom": 37}, "notes_on_the_results": {"notes": ["This is the lowest state found from 17 collinear starts. With the two compared states relaxed and with the full k-points, the best magnetic state is ferrimagnetic, with moments of up to 2.0 μB, and lies 18.3 meV per Fe higher."]}}